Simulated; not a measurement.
{"formula": "Ba8As5Se", "space_group": "I-4", "property": "surface energy and work function", "of": {"face": "(1 0 1)", "terminations": ["half a plane of As, with Ba at 0.75 Å and Se at 0.86 Å beneath it as cut", "half a plane of As, with Ba at 0.81 Å, As at 0.89 Å, 2 Ba at 1.78 Å, As at 2.64 Å, Ba at 2.72 Å, As at 3.52 Å, Ba at 4.28 Å and As at 4.41 Å beneath it as cut"]}, "method": {"name": "r²SCAN+rVV10 on a slab", "program": "dft", "known_error": "In our r²SCAN tests, work functions were 0.2 eV too low on average and up to 0.7 (37 faces of 16 crystals), and five elements' mean surface energies within 21% of measurement; compounds' are untested."}, "notes": ["The surface stress is rough: in our test on one face of a metal, it went from 0.8 to 1.9 N/m with the mesh and the thickness.", "The cut leaves half of one plane on each side, and a face that ends in a whole plane can have very different values.", "The cut breaks 13.0 Ba–As (3.28 to 3.61 Å) and 4.3 Ba–Se (3.31 to 3.60 Å) bonds per nm², for the two new faces together.", "The slab's two sides differ, so its energy and stress are their means, and any pair of numbers is in the order of the terminations.", "The slab is bare and stoichiometric. A learned potential (PET-OMat) chose its cut and starting positions, from which r²SCAN+rVV10 relaxed it, with its middle held. A reconstruction may have been missed, and no other thickness was tried."], "caution": "Some of these results are doubtful; see the notes after them.", "values": {"mean_surface_energy_J_per_m2": 0.76, "work_function_eV": [3.11, 3.45], "mean_tensile_surface_stress_averaged_over_directions_N_per_m": -0.2, "outer_atoms_move_out_from_slab_middle_A": [{"As": -0.36}, {"As": -0.39}]}, "structure": {"cell": {"a": 9.918, "c": 9.891}, "sites": [["Ba", "8g", 0.0712, 0.1786, 0.3052], ["Ba", "8g", 0.0695, 0.3188, 0.9425], ["As", "2a", 0, 0, 0], ["As", "8g", 0.1265, 0.2486, 0.624], ["Se", "2c", 0, 0.5, 0.25]], "relaxed_in": "r²SCAN+rVV10", "starting_structure": "a guess, made by putting other elements into another crystal's structure, and relaxing or resizing it with learned potentials", "slab": {"atoms": 56, "thickness_A": 14.0, "surface_cell": {"a": 8.58, "b": 16.44, "gamma": 79.9}}}, "ground_state": {"method": "r²SCAN+rVV10", "program": "dft", "energy_above_hull_meV_per_atom": 0, "magnetic_order": "none"}, "notes_on_the_results": {"notes": ["Those differ slightly, which adds to the error of any difference between the runs, and can by itself fail a check.", "Another cut of this face gives 0.75 J/m², as the mean of its two sides.", "The remaining notes are on the crystal's structure and ground state.", "The ground state's Fermi level lies about 0.2 eV below a gap of about 1.4 eV, with 1 hole between them for every 14 atoms."]}, "run_times": {"this_property": ["The learned potential PET-OMat, first guess at the structure, which DFT may not use (14 atoms): 7 s on 4 vCPUs (Intel Xeon).", "The learned potential PET-OMat, screening and relaxations of candidate slabs, 3 runs (at most 112 atoms): from 53 s (1 face) to 5.5 min (13 faces) on 16 vCPUs (AMD EPYC), summing to 7.5 min.", "r²SCAN+rVV10 relaxation in a fixed cell, 5 runs (cell with vacuum, 5 steps): from 69 s (28 atoms, 25 k-points) to 5.2 min (56 atoms, 15 k-points) on 16 vCPUs, summing to 14 min.", "r²SCAN+rVV10 single point (42 atoms, 36 k-points, cell with vacuum): 7.2 min on 16 vCPUs (Intel Xeon).", "r²SCAN+rVV10 single point, 9 runs: from 60 s (14 atoms, 490 k-points) to 8.2 min (56 atoms, 28 k-points, cell with vacuum) on 16 vCPUs, summing to 36 min.", "Together these used 17 vCPU-hours.", "These runs were for 5 cuts of its faces together."]}}